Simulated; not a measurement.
{"material": "amorphous Sn₆₆Zn₂₉Si₅ oxide", "family": "amorphous oxide semiconductors", "design": {"base": "Sn", "second": "Si", "second_percent": 5, "third": "Zn", "third_percent": 29, "fourth": null, "fourth_percent": 0}, "nominal_atomic_percent": {"O": 63.1, "Si": 1.85, "Sn": 24.35, "Zn": 10.7}, "method": "One cell of this glass, which learned potentials quenched from the melt and DFT then relaxed. One cell's values scatter about the glass's. Springs kept the hot anions from pairing. So fast a quench leaves more disorder than a real glass has, and the composition may really crystallise or unmix. VASP then calculated the cells in r²SCAN+rVV10 at one k-point, without spin. A cell counts as relaxed if no force is over 0.15 eV/Å. A learned potential proposes how the ions follow a strain or a field, and directions in which it slides are pinned. That can leave one cell's modulus a fifth too high. The moduli are Voigt's averages, an upper bound. Neighbours are counted within 1.32 times the cation's usual distance to its three nearest anions, and their means are over the cations. The mean bond length averages each kind of bond's median. The formation energy is from the elements' crystals and molecules, whose runs had their own cutoff and k-meshes, with no correction. The electrons' responses are plain r²SCAN's. The spectrum is of independent electrons on a finer mesh, with the empty bands raised by HSE06's shift. Tauc's line is fitted where α is 30,000 to 200,000 per cm, and no gap is given where it ends well below the cells' lowest transitions. The index is at 633 nm, from ε∞ in a finite field, with that spectrum's dispersion.", "check_against_measurements": {"summary": "Against measurements on dense films and bulk glasses of oxides and oxynitrides, this method's mean error, and its root-mean-square error in a change, were: density 1% low and 5% (45 cases); Young's modulus 18% low and 21% (29 cases); index 1% high and 3% (34 cases); dielectric constant κ 3% low and 37% (76 cases); Tauc gap 13% low and 23% (31 cases, and 1 with no value). Over amorphous materials of all sorts, they were 1% high and 2% for 50 bond lengths, and 1% high and 13% for 53 coordination numbers. No formation energy or thermal conductivity was compared.", "properties": {"density": {"bar": "met", "least_change_taken_as_resolved": "12%"}, "Young's modulus": {"bar": "missed, with an error in a change of 21% (23% among films), against a bar of 11% and 64% for predicting no change", "least_change_taken_as_resolved": "26%"}, "refractive index": {"bar": "missed, with an error in a change of 4.1% among films, against a bar of 3.5% and 19% for predicting no change", "least_change_taken_as_resolved": "7%"}, "dielectric constant κ": {"bar": "missed, with an error in a change of 37% (45% among films), against a bar of 15% and 90% for predicting no change", "least_change_taken_as_resolved": "57%"}, "mean bond length": {"bar": "missed, with an error in a change of 2.7% among films, against a bar of 2% and 22% for predicting no change", "least_change_taken_as_resolved": "4%"}, "mean coordination number": {"bar": "missed, with an error in a change of 13% (15% among films), against a bar of 10% and 69% for predicting no change", "least_change_taken_as_resolved": "17%"}}}, "atoms_in_the_cell": {"O": 62, "Si": 2, "Sn": 24, "Zn": 10}, "density_g_per_cm3": 6.03, "youngs_modulus_gpa": 114.652, "mean_coordination": 5.278, "mean_bond_length_angstrom": 2.032, "formation_energy_ev_per_atom": -1.762, "bulk_modulus_gpa": 112.436, "shear_modulus_gpa": 43.1, "failures": [], "structure_from_the_learned_potential": {"cubic_cell_side_angstrom": 10.794, "positions_angstrom": {"O": [[6.323, 8.695, 1.456], [10.443, 10.259, 10.271], [8.852, 6.975, 3.128], [1.074, 8.436, 7.135], [8.875, 6.227, 6.71], [10.346, 3.247, 6.147], [6.198, 8.941, 6.925], [1.471, 0.111, 8.233], [7.022, 9.366, 9.646], [4.167, 5.493, 10.218], [2.399, 2.655, 5.831], [7.913, 2.934, 1.962], [6.035, 1.285, 9.517], [3.101, 4.775, 7.388], [9.68, 4.856, 1.309], [7.539, 1.956, 4.688], [9.334, 8.746, 7.802], [2.225, 0.708, 0.066], [8.758, 4.382, 3.947], [6.067, 5.115, 3.049], [4.978, 2.913, 7.068], [3.167, 7.476, 8.584], [1.122, 10.665, 5.242], [9.839, 5.46, 8.977], [4.368, 0.125, 5.681], [3.471, 3.799, 2.0], [7.238, 6.684, 8.768], [0.619, 10.032, 2.104], [3.687, 6.384, 2.122], [5.912, 0.273, 2.89], [0.962, 3.418, 3.109], [6.726, 5.918, 0.735], [3.96, 9.244, 2.765], [6.375, 4.083, 9.334], [3.102, 5.193, 4.414], [2.917, 1.025, 2.985], [5.613, 5.276, 5.568], [8.895, 8.254, 0.435], [9.466, 0.063, 5.686], [6.031, 7.994, 4.178], [9.785, 1.384, 3.23], [8.533, 9.97, 3.118], [7.142, 0.843, 7.047], [0.484, 7.331, 1.966], [10.579, 8.416, 4.397], [1.526, 5.229, 0.471], [7.829, 0.769, 0.728], [7.75, 3.647, 6.661], [9.847, 1.028, 8.116], [8.722, 3.349, 9.648], [4.193, 10.434, 8.655], [5.483, 2.9, 0.871], [0.821, 5.719, 6.776], [0.586, 7.35, 9.723], [3.656, 7.641, 5.393], [10.699, 2.441, 0.488], [2.25, 8.673, 0.314], [0.415, 5.871, 3.944], [4.504, 10.617, 0.787], [3.321, 2.758, 9.523], [5.087, 2.769, 4.365], [0.79, 3.163, 8.949]], "Si": [[10.455, 7.189, 3.354], [5.292, 9.823, 2.009]], "Sn": [[7.22, 2.523, 10.701], [7.994, 4.841, 8.3], [2.556, 10.24, 1.67], [0.536, 1.206, 9.738], [1.213, 3.757, 7.121], [10.594, 4.286, 10.422], [10.385, 10.323, 3.878], [0.111, 8.581, 0.498], [4.084, 1.074, 10.06], [2.525, 6.762, 10.325], [4.019, 3.95, 5.66], [6.153, 10.415, 8.234], [1.989, 5.026, 2.637], [8.823, 1.85, 6.495], [4.663, 6.565, 4.022], [9.948, 3.201, 2.454], [10.708, 10.144, 7.132], [4.966, 4.904, 1.24], [6.922, 3.965, 4.638], [10.487, 7.075, 7.874], [4.513, 4.045, 8.714], [7.122, 7.598, 10.565], [7.79, 1.004, 2.776], [2.733, 0.875, 4.941]], "Zn": [[5.784, 1.46, 5.825], [7.55, 8.356, 3.128], [8.025, 5.5, 2.191], [4.958, 9.069, 5.455], [2.594, 9.304, 8.466], [7.671, 7.801, 7.113], [9.947, 5.121, 5.347], [4.444, 2.208, 2.532], [2.538, 6.922, 6.728], [8.552, 10.16, 10.532]]}}, "structure_relaxed_by_dft": {"cubic_cell_side_angstrom": 10.781, "positions_angstrom": {"O": [[6.312, 8.672, 1.458], [10.447, 10.235, 10.251], [8.849, 6.956, 3.121], [1.066, 8.438, 7.131], [8.858, 6.236, 6.688], [10.335, 3.229, 6.141], [6.189, 8.946, 6.9], [1.473, 0.143, 8.211], [6.995, 9.352, 9.641], [4.169, 5.493, 10.206], [2.393, 2.659, 5.814], [7.904, 2.94, 1.949], [6.03, 1.279, 9.511], [3.095, 4.775, 7.379], [9.687, 4.859, 1.306], [7.534, 1.953, 4.675], [9.315, 8.744, 7.819], [2.222, 0.708, 0.072], [8.752, 4.375, 3.937], [6.054, 5.109, 3.05], [4.973, 2.909, 7.066], [3.167, 7.463, 8.573], [1.119, 10.652, 5.238], [9.817, 5.463, 8.968], [4.353, 0.13, 5.674], [3.46, 3.791, 1.992], [7.23, 6.682, 8.763], [0.618, 10.007, 2.112], [3.682, 6.389, 2.113], [5.912, 0.273, 2.893], [0.975, 3.41, 3.104], [6.718, 5.901, 0.731], [3.951, 9.23, 2.773], [6.369, 4.08, 9.314], [3.105, 5.181, 4.402], [2.91, 1.024, 2.978], [5.614, 5.275, 5.569], [8.893, 8.229, 0.423], [9.449, 0.058, 5.688], [6.021, 7.986, 4.175], [9.784, 1.381, 3.231], [8.525, 9.954, 3.111], [7.127, 0.862, 7.056], [0.501, 7.304, 1.971], [10.566, 8.402, 4.404], [1.528, 5.216, 0.45], [7.83, 0.763, 0.723], [7.749, 3.655, 6.646], [9.81, 1.03, 8.131], [8.713, 3.346, 9.63], [4.177, 10.421, 8.644], [5.475, 2.885, 0.862], [0.816, 5.716, 6.787], [0.588, 7.331, 9.715], [3.629, 7.639, 5.373], [10.679, 2.433, 0.489], [2.257, 8.656, 0.325], [0.422, 5.855, 3.957], [4.503, 10.601, 0.792], [3.318, 2.753, 9.511], [5.08, 2.771, 4.355], [0.794, 3.167, 8.935]], "Si": [[10.451, 7.172, 3.361], [5.288, 9.806, 2.017]], "Sn": [[7.219, 2.516, 10.685], [7.979, 4.842, 8.286], [2.551, 10.226, 1.671], [0.537, 1.209, 9.732], [1.211, 3.756, 7.105], [10.584, 4.282, 10.404], [10.37, 10.31, 3.879], [0.114, 8.563, 0.504], [4.081, 1.069, 10.055], [2.527, 6.762, 10.315], [4.02, 3.951, 5.657], [6.139, 10.406, 8.225], [1.985, 5.03, 2.625], [8.807, 1.847, 6.494], [4.656, 6.558, 4.015], [9.946, 3.199, 2.451], [10.686, 10.14, 7.143], [4.96, 4.892, 1.241], [6.917, 3.961, 4.628], [10.467, 7.074, 7.869], [4.505, 4.045, 8.704], [7.113, 7.59, 10.564], [7.791, 1.004, 2.766], [2.722, 0.882, 4.932]], "Zn": [[5.782, 1.45, 5.8], [7.551, 8.338, 3.143], [8.018, 5.479, 2.182], [4.936, 9.064, 5.441], [2.586, 9.297, 8.425], [7.653, 7.799, 7.101], [9.927, 5.118, 5.346], [4.445, 2.197, 2.522], [2.536, 6.907, 6.719], [8.55, 10.147, 10.492]]}}, "run_times": ["melt and quench on the learned potential PET-MAD-S 1.6 (with VASP's single points, to correct its pressure), 6 runs (98 to 100 atoms): 2,349 to 4,081 s each on 16 vCPUs (AMD EPYC, Intel Xeon).", "r²SCAN+rVV10 relaxation in VASP, 6 runs (98 to 100 atoms): 778 to 3,130 s each on 16 vCPUs (AMD EPYC, Intel Xeon).", "r²SCAN response to a field in VASP, 4 runs (98 to 100 atoms): 2,400 to 3,498 s each on 16 vCPUs (AMD EPYC).", "r²SCAN+rVV10 force constants in VASP, 4 runs (98 to 100 atoms): 1,233 to 2,299 s each on 16 vCPUs (AMD EPYC, Intel Xeon).", "r²SCAN+rVV10 elastic constants in VASP, 6 runs (98 to 100 atoms): 2,151 to 3,757 s each on 16 vCPUs (AMD EPYC, Intel Xeon).", "HSE06 levels in VASP, 4 runs (98 to 100 atoms): 215 to 433 s each on 16 vCPUs (AMD EPYC, Intel Xeon).", "r²SCAN optical spectrum in VASP, 4 runs (98 to 100 atoms): 1,604 to 2,167 s each on 16 vCPUs (AMD EPYC, Intel Xeon)."]}